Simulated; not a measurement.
{"formula": "VOF", "space_group": "P2_1/c", "property": "relaxed structure and formation energy", "method": {"name": "r²SCAN+U (U = 1 eV on V)", "program": "dft", "known_error": "On oxides and halides with a U in our tests, it missed measured formation enthalpies by 0.03 eV per atom and volumes by 1% on average. Its competing phases and elements may have used any of our builds. Put on one zero, their energies agreed within 0.13 meV per atom in nine of ten, but about one magnetic run in fifty ended in another state."}, "notes": ["A learned potential took the relaxation's first steps, and DFT finished it. No distortion of lower symmetry was looked for, except any that an order of spins or orbitals brings, so the crystal may be unstable against one.", "The hull is built from a list of measured and predicted phases of these elements, in the same method. Most of those were relaxed by a learned potential and then loosely by DFT, which in a few left the potential's cell as it was.", "The energies of the metals with a U, and of O₂, F₂ and Cl₂, each have a shift that is fitted to measured formation enthalpies.", "In our tests on fluorides of Cr and Co, the method favoured the metal's higher valence by about 0.2 eV per metal atom, which bears on the energy above the hull.", "The formation energy is relative to V's fitted energy, O₂'s fitted energy and F₂'s fitted energy.", "The relaxed crystal is itself among the listed phases, one from the Materials Project.", "In our tests on oxides, the gap in r²SCAN with a U missed measured ones by 0.5 eV on average, and was about as often too wide as too narrow.", "r²SCAN+U can choose the wrong magnetic order, or give one to a crystal that really has none."], "caution": "Some of these results are doubtful; see the notes after them.", "structure": {"cell": {"a": 5.11, "b": 4.605, "c": 5.588, "beta": 92.47}, "sites": [["V", "4e", 0.2222, 0.0182, 0.3405], ["O", "4e", 0.0806, 0.2214, 0.6184], ["F", "4e", 0.4191, 0.732, 0.1092]], "relaxed_in": "r²SCAN+U (U = 1 eV on V)", "before_relaxation": {"source": "a calculated one from the Materials Project", "space_group": "P2_1/c", "cell": {"a": 5.226, "b": 4.675, "c": 5.713, "beta": 92.38}, "sites": [["V", "4e", 0.2231, 0.0185, 0.3439], ["O", "4e", 0.0814, 0.22, 0.6206], ["F", "4e", 0.4176, 0.7312, 0.1124]]}}, "values": {"formation_energy_eV_per_atom": -2.808, "energy_above_hull_meV_per_atom": 39, "band_gap_eV": 0.81, "gap_is_direct": false, "least_direct_gap_eV": 0.86, "density_g_per_cm3": 4.34, "volume_Å3_per_atom": 10.95, "magnetic_order": "ferromagnetic", "kind_of_order_is_decided_in_this_method": false, "net_moment_μB_per_formula_unit": 2.0, "dimensions_of_bonding": 3, "is_polar": false, "nearest_neighbours_Å": {"V–O": 1.85, "V–F": 2.09}, "neighbours": {"V": "3 O (1 at 1.85, 1 at 1.92 and 1 at 1.98 Å) and 3 F (1 at 2.09, 1 at 2.11 and 1 at 2.13 Å) [VO₃F₃ octahedron, uneven bonds, angles 77 to 100°]", "O": "3 V (1 at 1.85, 1 at 1.92 and 1 at 1.98 Å)", "F": "3 V (1 at 2.09, 1 at 2.11 and 1 at 2.13 Å)"}, "shortest_distances_of_other_pairs_Å": {"V–V": 2.95}, "lowest_mixture_of_other_formulas": [{"formula": "V2O3", "space_group": "C2/c", "share_of_atoms": 0.556, "formation_energy_eV_per_atom": -2.517, "structure_is_from": "the Materials Project"}, {"formula": "VF3", "space_group": "R-3c", "share_of_atoms": 0.444, "formation_energy_eV_per_atom": -3.192}], "energy_above_that_mixture_meV_per_atom": 9}, "measured": ["Measured on VOF (rutile, P42/mnm): density 4.41 g/cm³ (X-ray density, X-ray cell).", "Measured on VOF (rutile, P42/mnm): density 4.46 g/cm³ (directly observed density)."], "notes_on_the_results": {"notes": ["Another state ties with parallel spins, which are shown by convention.", "Through its 3 O and 3 F, V shares edges with 2 V, and corners with 8 V (V–O/F–V 123 to 133°).", "The crystal lies 39 meV per atom above another structure of this formula, one from our own calculations in space group Pmn2_1. That structure has a formation energy of −2.847 eV per atom and 11.0 Å³ per atom, and is listed with 6 atoms in its primitive cell. On its own mesh of k-points, that structure's gap is 0.7 eV in r²SCAN+U (a full calculation may find another magnetic order, and a gap that differs by about 1 eV).", "The magnetic order is undecided, since the lowest states are too close to rank with confidence.", "The gap depends on the order: in r²SCAN+U and on the same k-points, another state, with opposed spins and no net moment, has a gap that is 0.08 eV wider.", "Occupations of the d shells' natural orbitals, out of 1 for each spin, with U = 1 eV on V: V, majority 0.98, 0.95, 0.27, 0.24, 0.20 and minority 0.19, 0.18, 0.10, 0.08, 0.06.", "The electrons with a U may settle in several states, and this is the lowest that a search found in this cell.", "The band gap is indirect, from a point near k = (0.01, 0.34, 0.26) to a point near k = (0.31, 0, 0.17). Both edges of the gap belong to the majority spin. The least direct gap within one spin lies at a point near k = (0.26, 0, 0.23). Here k is in the reciprocal axes of the conventional cell."]}, "run_times": {"relaxation_and_ground_state": ["The learned potential PET-OMat, first guess at the structure, which DFT may not use (12 atoms): 11 s on 4 vCPUs (AMD EPYC).", "r²SCAN+U single point, 13 runs (12 atoms): from 10 s (90 k-points, light settings) to 52 s (90 k-points, spin-polarised, light settings) on 4 vCPUs (Intel Xeon), summing to 5.0 min.", "r²SCAN+U single point, 14 runs (spin-polarised): from 10 s (24 atoms, 48 k-points, light settings) to 42 s (24 atoms, 150 k-points) on 16 vCPUs (Intel Xeon), summing to 4.0 min.", "r²SCAN+U search for the lowest filling of the orbitals, 2 runs (12 atoms, 24 k-points, spin-polarised, light settings): 13 to 52 s each on 4 vCPUs (Intel Xeon).", "r²SCAN+U relaxation, 2 runs (spin-polarised): 17 s (12 atoms, 150 k-points, 8 steps) and 36 s (24 atoms, 40 k-points, 9 steps) on 16 vCPUs (Intel Xeon).", "r²SCAN+U single point with band energies, 2 runs (12 atoms, 300 k-points, spin-polarised): 16 s (bands at 27 k-points) and 34 s (bands at 279 k-points) on 16 vCPUs (Intel Xeon).", "Together these used 1.9 vCPU-hours."]}}